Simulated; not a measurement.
{"formula": "C12H14AgN3O3S", "space_group": "Pc", "property": "refractive index and optical absorption", "method": {"name": "r²SCAN+rVV10 by independent particles, moved to HSE06's gap, without excitons, local fields, phonons or spin–orbit coupling", "program": "dft", "known_error": "In our tests on 54 crystals with direct gaps over 1.2 eV, it missed the refractive index measured below the gap by 3% on average, while Abbe numbers were about a quarter too high, and absorption near the edge was often only half the measured."}, "notes": ["Local fields would lower the index and the absorption most for light polarised perpendicular to its layers. In our tests on four layered semiconductors, that index less the one within the layers was 0.2 to 0.6 too high, so a large birefringence may be half the real one, and a small one many times too small or of the wrong sign.", "The onsets share the error of HSE06's gap. In our tests on 80 compounds of Cu or Ag, HSE06 missed the measured gap by 0.35 eV on average, and was usually too narrow.", "Coordinates of k are in the reciprocal axes of the conventional cell.", "The remaining notes are on the crystal's structure and ground state.", "r²SCAN+rVV10 puts Cu's and Ag's filled d levels too high, so such a compound's gap is typically 0.6 to 1.1 eV too narrow, and can close."], "values": {"refractive_index_at_long_wavelengths": 1.82, "electronic_permittivity": 3.3, "refractive_index_at_589_nm": 1.88, "refractive_index_at_589_nm_by_polarisation": {"at 4° from c": 1.66, "along b": 1.92, "nearly perpendicular to the bc plane": 2.05}, "birefringence_at_long_wavelengths": 0.34, "birefringence_at_589_nm": 0.386, "abbe_number": 11, "onset_of_direct_absorption_at_1_per_μm_eV": 2.79, "onset_above_band_gap_eV": 0.0, "onset_of_direct_absorption_at_10_per_μm_eV": 4.63, "direct_absorption_at_589_nm_per_μm": 0, "efficiency_of_an_ideal_solar_cell_0.5_μm_thick_by_direct_absorption_percent": 6.1}, "structure": {"cell": {"a": 8.451, "b": 7.373, "c": 12.483, "beta": 124.88}, "sites": [["Ag", "2a", -0.0013, 0.0388, 0.0011], ["C", "2a", 0.268, 0.3189, 0.6356], ["C", "2a", 0.3046, 0.1721, 0.9394], ["C", "2a", 0.346, 0.3579, 0.9612], ["C", "2a", 0.3846, 0.1547, 0.7037], ["C", "2a", 0.3957, 0.1531, 0.2375], ["C", "2a", 0.4572, 0.0472, 1.0005], ["C", "2a", 0.5351, 0.417, 0.0371], ["C", "2a", 0.5844, 0.1594, 0.7919], ["C", "2a", 0.596, 0.1488, 0.3241], ["C", "2a", 0.6463, 0.1076, 0.0771], ["C", "2a", 0.6865, 0.2928, 0.0938], ["C", "2a", 0.7122, 0.3141, 0.3899], ["O", "2a", 0.0462, 0.2627, 0.2922], ["O", "2a", 0.9177, 0.436, 0.7027], ["O", "2a", 0.9773, 0.3496, 0.0809], ["N", "2a", 0.1142, 0.1146, 0.8634], ["N", "2a", 0.2915, 0.0042, 0.1785], ["N", "2a", 0.6883, 0.0106, 0.8516], ["H", "2a", 0.0229, 0.2114, 0.7998], ["H", "2a", 0.0921, -0.0116, 0.8235], ["H", "2a", 0.1883, 0.3028, 0.5296], ["H", "2a", 0.2282, 0.4544, 0.9167], ["H", "2a", 0.1618, 0.3414, 0.6578], ["H", "2a", 0.3584, 0.4391, 0.6636], ["H", "2a", 0.3154, 0.2782, 0.2157], ["H", "2a", 0.425, 0.0969, 0.4856], ["H", "2a", 0.5675, 0.4393, 0.553], ["H", "2a", 0.6633, 0.286, 0.8165], ["H", "2a", 0.6202, 0.4328, 0.3638], ["H", "2a", 0.8137, 0.3383, 0.3636], ["H", "2a", 0.7636, 0.01, 0.1224], ["H", "2a", 0.7973, 0.2992, 0.4961], ["S", "2a", 0.9254, 0.373, 0.1742]], "relaxed_in": "r²SCAN+rVV10", "starting_structure": "a measured one from the Crystallography Open Database"}, "ground_state": {"method": "r²SCAN+rVV10", "program": "dft", "energy_above_hull_meV_per_atom": 204, "magnetic_order": "none"}, "notes_on_the_results": {"notes": ["Every transition is moved up by 0.94 eV, which makes the least direct gap 2.79 eV, as in HSE06. That is also its band gap.", "The transition across r²SCAN+rVV10's least direct gap, at the zone-boundary point k = (0.5, 0, 0), is weak: its Kane energy 2|p|²/m is 0.13 eV, as a mean over polarisations. The first transition at that point whose mean Kane energy is 1 eV or more lies 1.88 eV higher.", "Some polarisation reaches 1 per μm at 2.79 eV, and at 2.96 eV all of them do, a spread of 0.17 eV. The first polarisation lies along c and the last along b, 90° apart.", "Up to 10 eV, the mean ε₂, smoothed by 0.1 eV, has 5 peaks, of which the lowest in energy and the most prominent are 0.84 at 3.1 eV, 6.2 at 4.9 eV, 1.5 at 5.6 eV and 4.9 at 6.3 eV.", "Sunlight (AM1.5G) offers 3.2 mA/cm² above the band gap of 2.79 eV, of which a film 500 nm thick on a mirror, with no reflection at its front, absorbs 2.7. With only the radiative loss of a perfect absorber with that gap, a film's efficiency would be 6.1%.", "The remaining notes are on the crystal's structure and ground state.", "Its volume ends 6% smaller than in the measured structure from which it began. The calculation leaves out thermal and zero-point expansion."]}, "run_times": {"this_property": ["HSE06 single point with band energies (68 atoms, 18 k-points, bands at 6 k-points): 47 s on 32 vCPUs (AMD EPYC).", "r²SCAN+rVV10 single point with independent-particle optics (68 atoms, 36 k-points, 18-point k-mesh for the optics, 279 bands, k·p interpolation between the k-points): 68 s on 16 vCPUs (AMD EPYC).", "r²SCAN+rVV10 single point with independent-particle optics (68 atoms, 36 k-points, 1 k-point for the optics, 87 empty bands): 52 s on 16 vCPUs (AMD EPYC).", "Together these used 57 vCPU-minutes."]}}